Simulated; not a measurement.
{"formula": "Sr3Au2Zn9", "space_group": "Immm", "property": "optical response and colour of a metal", "method": {"name": "r²SCAN", "program": "dft", "known_error": "In our tests on 21 metals, its reflectance near 633 nm missed the measured one by 4 percentage points in the median, but by 19 to 28 in copper, TiN and AuAl₂, and in an earlier test by 38 in VN."}, "notes": ["The spectrum is that of independent particles, without local fields or spin–orbit coupling. The free electrons' damping isn't calculated, but taken as 0.1 eV. The transitions between bands are smeared by 0.1 eV, and their lifetimes, which would smooth peaks and dips, are left out.", "A reflectance is a flat surface's at normal incidence, and the colour is that of its mirror reflection in daylight. They and ε are means over polarisations. The film is free-standing and has that mean ε, and the sunlight is AM1.5G. The sphere is far smaller than the wavelength, and a value for a range is a mean over photon energy.", "The lowest plasmon is taken as the first energy at which ε₁ rises through zero with an ε₂ under 2, or under 5 if that zero is sharp. The strongest peak of energy loss can lie far higher. Over 8 eV ε₁ often grazes zero, so the plasmon can be many eV wide, and another zero could have counted. Its energy hasn't been tested against measurement."], "values": {"unscreened_plasma_energy_of_free_electrons_eV": 4.27, "least_unscreened_plasma_energy_over_polarisations_eV": 3.96, "polarisation_of_plasmon_and_onset": "along a", "lowest_plasmon_eV": 10.76, "interband_onset_eV": null, "reflectance_percent": {"450 nm": 64, "550 nm": 61, "633 nm": 68, "650 nm": 69}, "permittivity_at_633_nm": {"ε1": -11, "ε2": 15}, "interband_ε2": {"0.5 eV": 118, "0.75 eV": 64, "1 eV": 41, "1.25 eV": 30, "1.5 eV": 24, "2 eV": 14, "3 eV": 8.5, "5 eV": 4.1}, "plasmonic_quality_−ε1/ε2_at_633_nm": 0.77, "colour_CIELAB": {"L*": 83, "a*": 3, "b*": -1, "C*": 3}, "sunlight_absorbed_by_an_opaque_piece_percent": 30, "daylight_through_a_10_nm_film_percent": 28, "width_of_hyperbolic_range_eV": 0.0, "absorption_of_a_small_sphere_in_water_um2_per_um3": {"400 to 700 nm": 19, "700 to 1350 nm": 4.0}, "mean_interband_ε2_from_800_to_2500_nm": 49}, "structure": {"cell": {"a": 4.466, "b": 9.333, "c": 13.444}, "sites": [["Sr", "2a", 0, 0, 0], ["Sr", "4i", 0, 0, 0.306], ["Au", "4h", 0, 0.2181, 0.5], ["Zn", "2d", 0.5, 0, 0.5], ["Zn", "8l", 0, 0.2862, 0.1253], ["Zn", "8l", 0, 0.3524, 0.3268]], "relaxed_in": "r²SCAN", "starting_structure": "a calculated one from the Alexandria database"}, "ground_state": {"method": "r²SCAN", "program": "dft", "energy_above_hull_meV_per_atom": 78, "magnetic_order": "none"}, "notes_on_the_results": {"notes": ["The free electrons' plasma energy is 4.27 eV (4.8 along a, 4.0 along b and 4.0 along c). The plasmon is given for light polarised along a, where the crystal conducts best. With the transitions between bands, the lowest plasmon lies at 10.76 eV, where that polarisation's ε₁ rises through zero and ε₂, with the free electrons' part, is 0.88.", "For light polarised along a, the ε₂ of the transitions between bands is already over 1 at 0.3 eV, the lowest energy that is looked at, so no onset is given. A clear window, in which it stays under 1 just above the plasmon, is looked for only where the plasmon lies under 5 eV.", "At 633 nm, depending on the polarisation, it reflects 67% along a, 72% along b and 64% along c, a contrast of 9 points by the unrounded values.", "The absorption of a small sphere of it in water has no strong, clear peak between 0.5 and 5 eV, but rises to 104 μm² per μm³ by 5 eV. The sphere's plasmon needs ε₁ near −3.5 and a small ε₂."]}, "run_times": {"this_property": ["r²SCAN single point with independent-particle optics (14 atoms, 288 k-points, 144-point k-mesh for the optics, 186 bands, k·p interpolation between the k-points): 73 s on 16 vCPUs (Intel Xeon)."]}}